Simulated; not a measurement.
{"formula": "PmTeCl", "space_group": "P4/nmm", "property": "band gap", "method": {"name": "HSE06, without phonons or spin–orbit coupling, but for the values that name the coupling", "program": "our DFT code", "known_error": "In our tests on six semiconductors with 4f electrons in the core, HSE06's gap was narrower than the measured one, mostly an edge of absorption, by 0.35 eV on average and by up to 0.6."}, "notes": ["Real 4f levels can lie within the gap, and absorb light below it.", "The remaining notes are on the crystal's structure and ground state.", "Pm is calculated as trivalent, with its 4f electrons held in the core, so their moment and levels are left out. Its PAW file is pslibrary's, regenerated with an added f projector that was set by agreement with VASP.", "The ground state's values with spin–orbit coupling are our DFT code's without it, plus the changes that VASP finds in r²SCAN, since our DFT code can't add it with our PAW files that hold 4f electrons in the core."], "caution": "The crystal's structure or ground state is in some doubt; see the notes after the results.", "values": {"band_gap_eV": 1.01, "gap_type": "direct", "valence_top_at": "Γ", "conduction_bottom_at": "Γ", "least_direct_gap_eV": 1.01, "band_gap_with_spin_orbit_eV": 0.7, "least_direct_gap_with_spin_orbit_eV": 0.7}, "structure": {"origin_choice": 2, "cell": {"a": 4.426, "c": 8.141}, "sites": [["Pm", "2c", 0.25, 0.25, 0.2388], ["Te", "2c", 0.25, 0.25, 0.6354], ["Cl", "2a", 0.75, 0.25, 0]], "relaxed_in": "r²SCAN+rVV10", "starting_structure": "a calculated one, made by putting other elements into a structure from the Materials Project or the Crystallography Open Database and relaxing it with the learned potential PET-OMat"}, "ground_state": {"method": "r²SCAN+rVV10", "program": "our DFT code", "energy_above_hull_meV_per_atom": 0, "band_gap_eV": 0.72, "band_gap_with_spin_orbit_eV": 0.42, "magnetic_order_without_4f_moments": "none"}, "notes_on_the_results": {"notes": ["The gap with spin–orbit coupling is HSE06's, less the 0.31 eV that the coupling takes from the gap in VASP's r²SCAN on this structure. That is only an estimate, and may be too wide, since VASP's band edges weren't searched for. The least direct gap with it is estimated in the same way. The coupling can't be added in our DFT code, since our PAW files with 4f electrons in the core are only scalar-relativistic.", "The remaining notes are on the crystal's structure and ground state.", "An estimate puts this formula's other structure higher. It rests on a stored DFT result in VASP's r²SCAN+rVV10, shifted by a fit to the scale of our DFT code's r²SCAN+rVV10. Only the shift depends on a structure that a learned potential relaxed.", "The ground state's band edges weren't searched for again with spin–orbit coupling, so its gap with that may be too wide."]}, "run_times": {"this_property": ["Our DFT code, HSE06 single point with band energies (6 atoms, 108 k-points, bands at 1 k-point): 41 s on 16 vCPUs (Intel Xeon)."]}}